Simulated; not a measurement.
{"formula": "SiO2", "space_group": "R-3", "property": "orbital make-up of the electronic states", "method": {"name": "r²SCAN, with Löwdin's projections of the states", "program": "our DFT code", "known_error": "In our tests on 61 crystals, our DFT code and VASP agreed within 0.05 eV on a centre and 1 point on a share nine times in ten, but another choice of orbitals often changes a share by 10 to 60% of itself, and typically moves a centre by 0.1 eV, or by 0.3 for an early metal's d and 0.7 for a metal's p."}, "notes": ["Our DFT code projects the states on free atoms' orbitals, made orthogonal by Löwdin's method, and our own script averages over energy, so counts and shares are approximate.", "A shell's centre is the mean energy of the middle 80% of its filled states, over all its element's atoms, and its marks are the means around their 10% and 90% points. Its count includes its share of the bonds, so a formally empty shell has one too.", "What a shell has below the lowest energy that is counted, as in the 2s bands of N, O and F, is left out, so its count can be short.", "Energies are from the valence-band top, and states are counted down to −12 eV. A shell may have gaps between its marks, so its centre is a mean and needn't be a level. Weight in a distant band can pull a mark far out, and the centre too.", "The shares of the highest filled and the lowest empty state are means over any states that are degenerate with them. Those within 0.3 eV can differ, since a flatter band nearby can outweigh that state.", "The remaining notes are on the crystal's structure and ground state.", "The gap in r²SCAN is typically 20 to 30% too narrow, by our tests."], "caution": "Some of these results are doubtful; see the notes after them.", "values": {"filled_shells": {"Si 3p": {"electrons_per_atom": 0.9, "centre_eV": -4.56, "lower_mark_eV": -6.8, "upper_mark_eV": -1.8}, "O 2p": {"electrons_per_atom": 5.2, "centre_eV": -2.71, "lower_mark_eV": -6.7, "upper_mark_eV": -0.5}}, "shares_within_0.3_eV_of_the_valence_band_top_percent": {"O 2p": 98, "the rest": 1}, "shares_within_0.3_eV_of_the_conduction_band_bottom_percent": {"Si 3p": 6, "O 2p": 3, "the rest": 92}, "shares_of_the_highest_filled_state_percent": {"O 2p": 99, "the rest": 1}, "shares_of_the_lowest_empty_state_percent": {"O 2p": 2, "the rest": 98}}, "structure": {"cell": {"a": 12.51, "c": 7.118}, "sites": [["Si", "18f", 0.0186, 0.2512, 0.036], ["O", "18f", 0.022, 0.7268, 0.7597], ["O", "18f", 0.0946, 0.8673, 0.0637]], "relaxed_in": "r²SCAN", "starting_structure": "a calculated one from the Materials Project"}, "ground_state": {"method": "r²SCAN", "program": "our DFT code", "energy_above_hull_meV_per_atom": 16, "magnetic_order": "none"}, "notes_on_the_results": {"notes": ["The rest of the states lies in shells that aren't named, such as most elements' outer s, or in no orbital, as between the atoms. At the conduction-band bottom it is so large that the named shells are a poor description.", "The remaining notes are on the crystal's structure and ground state.", "The crystal lies 16 meV per atom above another structure of this formula, a measured one (COD 9005017) in space group P3_221."]}, "run_times": {"this_property": ["Our DFT code, r²SCAN single point with density of states (18 atoms, 5×5×5 k-mesh, 10×10×10 k-mesh for the density of states): 21 s on 16 vCPUs (AMD EPYC)."]}}